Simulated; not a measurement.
{"formula": "Mg2TiIr5Si2", "space_group": "P4/mbm", "property": "relaxed structure and formation energy", "method": {"name": "r²SCAN", "program": "our DFT code", "known_error": "On alloys and other crystals with few anions or none in our tests, it missed measured formation enthalpies by 0.05 eV per atom and volumes by 1.5% on average. Its competing phases and elements may have used any of our builds. Put on one zero, their energies agreed within 0.13 meV per atom in nine of ten, but about one magnetic run in fifty ended in another state."}, "notes": ["A learned potential took the relaxation's first steps, and DFT finished it. No distortion of lower symmetry was looked for, except any that an order of spins or orbitals brings, so the crystal may be unstable against one.", "The values with spin–orbit coupling rest on a further run, with no atom moved. All the others leave it out. In our tests on six compounds, our DFT code and VASP differed by 0.01 eV per atom on average in the coupling's effect on the formation energy.", "The hull is built from a list of measured and predicted phases of these elements, in the same method. Most of those were relaxed by a learned potential and then loosely by DFT, which in a few left the potential's cell as it was.", "In our tests the cohesive energies of 22 transition metals missed by 0.4 eV per atom on average, and a compound carries its elements' errors in proportion.", "The states at the Fermi level are averaged over about 0.1 eV.", "A label such as Ir1 counts that element's sites, in the structure's order.", "The formation energy is relative to hcp Mg, ω-Ti (lower in r²SCAN than its usual form), fcc Ir and diamond Si.", "Our list of phases has no other structure of this formula, so none was compared."], "structure": {"cell": {"a": 9.441, "c": 3.353}, "sites": [["Mg", "4g", 0.172, 0.672, 0], ["Ti", "2a", 0, 0, 0], ["Ir", "2c", 0, 0.5, 0.5], ["Ir", "8j", 0.0721, 0.2051, 0.5], ["Si", "4g", 0.3719, 0.8719, 0]], "relaxed_in": "r²SCAN", "before_relaxation": {"source": "a calculated one from the Alexandria database", "space_group": "P4/mbm", "cell": {"a": 9.516, "c": 3.377}, "sites": [["Mg", "4g", 0.172, 0.672, 0], ["Ti", "2a", 0, 0, 0], ["Ir", "2c", 0, 0.5, 0.5], ["Ir", "8j", 0.0719, 0.2041, 0.5], ["Si", "4g", 0.3718, 0.8718, 0]]}}, "values": {"formation_energy_eV_per_atom": -0.684, "energy_above_hull_meV_per_atom": 92, "cohesive_energy_eV_per_atom": 5.99, "band_gap_eV": 0.0, "states_at_fermi_level_per_eV_per_atom": 0.24, "unenhanced_sommerfeld_coefficient_mJ_per_K2_per_mol_of_atoms": 0.57, "density_g_per_cm3": 12.38, "volume_Å3_per_atom": 14.94, "magnetic_order": "none", "formation_energy_with_spin_orbit_eV_per_atom": -0.661, "band_gap_with_spin_orbit_eV": 0.0, "states_at_fermi_level_with_spin_orbit_per_eV_per_atom": 0.25, "dimensions_of_bonding": 3, "is_polar": false, "nearest_neighbours_Å": {"Ir–Si": 2.36, "Ti–Ir": 2.65, "Mg–Si": 2.67}, "neighbours": {"Mg": "3 Si (1 at 2.67 and 2 at 2.86 Å), 10 Ir (2 at 2.84, 4 at 2.96 and 4 at 3.08 Å) and 2 Mg at 3.35 Å", "Ti": "8 Ir at 2.65 Å and 2 Ti at 3.35 Å", "Ir1": "4 Si at 2.39 Å, 4 Mg at 2.84 Å and 4 Ir at 2.87 Å", "Ir2": "2 Si at 2.36 Å (90° apart), 2 Ti at 2.65 Å, 4 Ir (1 at 2.87, 2 at 2.90 and 1 at 2.98 Å) and 4 Mg (2 at 2.96 and 2 at 3.08 Å)", "Si": "6 Ir (4 at 2.36 and 2 at 2.39 Å) and 3 Mg (1 at 2.67 and 2 at 2.86 Å)"}, "shortest_distances_of_other_pairs_Å": {"Si–Si": 3.35, "Mg–Ti": 3.5, "Ti–Si": 3.71}, "lowest_mixture_of_other_formulas": [{"formula": "Ti2Ir5Si", "space_group": "Pbam", "share_of_atoms": 0.4, "formation_energy_eV_per_atom": -0.914, "structure_is_from": "Alexandria"}, {"formula": "Mg2Ir3Si", "space_group": "Cmmm", "share_of_atoms": 0.3, "formation_energy_eV_per_atom": -0.611, "structure_is_by_analogy": true}, {"formula": "MgIrSi", "space_group": "Pnma", "share_of_atoms": 0.3, "formation_energy_eV_per_atom": -0.757, "structure_is_from": "OQMD"}], "energy_above_that_mixture_meV_per_atom": 92}, "notes_on_the_results": {"notes": ["No lower state came from starting with parallel spins.", "Its electrons could fill whole bands, but these overlap the next by at least 1.73 eV."]}, "run_times": {"relaxation_and_ground_state": ["The learned potential PET-MAD, first guess at the structure, which DFT may not use (20 atoms): 10 s on 4 vCPUs (AMD EPYC).", "Our DFT code, r²SCAN single point, 4 runs (20 atoms): from 18 s (108 k-points, light settings) to 56 s (108 k-points, spin-polarised, light settings) on 4 vCPUs (Intel Xeon), summing to 2.8 min.", "Our DFT code, r²SCAN single point (20 atoms, 288 k-points): 8 s on 16 vCPUs (AMD EPYC).", "Our DFT code, r²SCAN relaxation (20 atoms, 126 k-points, 5 steps): 17 s on 16 vCPUs (Intel Xeon).", "Our DFT code, r²SCAN single point with band energies (20 atoms, 144 k-points, bands at 102 k-points): 30 s on 16 vCPUs (Intel Xeon).", "Our DFT code, r²SCAN single point with density of states (20 atoms, 81 k-points, 648-point k-mesh for the density of states): 17 s on 16 vCPUs (Intel Xeon).", "Our DFT code, r²SCAN+SOC single point with density of states (20 atoms, 81 k-points, 648-point k-mesh for the density of states): 1.9 min on 16 vCPUs (Intel Xeon).", "Together these used 61 vCPU-minutes."]}}